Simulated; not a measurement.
{"formula": "Ba7Bi2AsO2", "space_group": "I4/mmm", "property": "orbital make-up of the electronic states", "method": {"name": "r²SCAN+rVV10, with Löwdin's projections of the states", "program": "our DFT code", "known_error": "In our tests on 61 crystals, our DFT code and VASP agreed within 0.05 eV on a centre and 1 point on a share nine times in ten, but another choice of orbitals often changes a share by 10 to 60% of itself, and typically moves a centre by 0.1 eV, or by 0.3 for an early metal's d and 0.7 for a metal's p."}, "notes": ["Our DFT code projects the states on free atoms' orbitals, made orthogonal by Löwdin's method, and our own script averages over energy, so counts and shares are approximate.", "A shell's centre is the mean energy of the middle 80% of its filled states, over all its element's atoms, and its marks are the means around their 10% and 90% points. Its count includes its share of the bonds, so a formally empty shell has one too.", "What a shell has below the lowest energy that is counted, as in the 2s bands of N, O and F, is left out, so its count can be short.", "Energies are from the Fermi level, and states are counted down to −12 eV, or −17 for Ba 5p, Bi 6s and As 4s. A shell may have gaps between its marks, so its centre is a mean and needn't be a level. Weight in a distant band can pull a mark far out, and the centre too.", "Densities of states are of both spins, and are converged to about 5%, except beside narrow peaks and in dips. Those at the Fermi level are averaged over about 0.1 eV, so beside a steep edge they take in its tail.", "The rest of the states lies in shells that aren't named, such as most elements' outer s, or in no orbital, as between the atoms. Most metals' empty p shells aren't projected on, so their neighbours' counts and shares take in part of that weight.", "The empty d shell of Ba is projected on for the shares, and not for the counts.", "The d shell of Ba is wide enough to take in part of the neighbours' states, so its weight at the Fermi level can be too high.", "These states are calculated without spin–orbit coupling, which would split Ba 5p and Bi 6p."], "structure": {"cell": {"a": 5.301, "c": 28.713}, "sites": [["Ba", "2a", 0, 0, 0], ["Ba", "4e", 0, 0, 0.1986], ["Ba", "8g", 0, 0.5, 0.0915], ["Bi", "4e", 0, 0, 0.3222], ["As", "2b", 0, 0, 0.5], ["O", "4e", 0, 0, 0.0928]], "relaxed_in": "r²SCAN+rVV10", "starting_structure": "a calculated one from the Alexandria database"}, "values": {"filled_shells": {"Ba 5p": {"electrons_per_atom": 5.9, "centre_eV": -14.77, "lower_mark_eV": -15.4, "upper_mark_eV": -14.2}, "Bi 6s": {"electrons_per_atom": 1.8, "centre_eV": -10.76, "lower_mark_eV": -11.1, "upper_mark_eV": -10.7}, "Bi 6p": {"electrons_per_atom": 4.8, "centre_eV": -2.26, "lower_mark_eV": -2.9, "upper_mark_eV": -1.9}, "As 4s": {"electrons_per_atom": 1.8, "centre_eV": -10.57, "lower_mark_eV": -10.7, "upper_mark_eV": -10.5}, "As 4p": {"electrons_per_atom": 4.8, "centre_eV": -2.66, "lower_mark_eV": -3.2, "upper_mark_eV": -2.0}, "O 2p": {"electrons_per_atom": 5.3, "centre_eV": -4.43, "lower_mark_eV": -5.1, "upper_mark_eV": -3.7}}, "states_at_the_fermi_level_per_eV_per_atom": 0.38, "mean_states_per_eV_per_atom_in_ranges_from_the_fermi_level": {"−1.5 to 0 eV": 0.056, "−0.3 to 0 eV": 0.23, "0 to 0.3 eV": 0.58, "0 to 1.5 eV": 0.93}, "shares_at_the_fermi_level_percent": {"Ba 5d": 90, "Bi 6p": 3, "As 4p": 1, "the rest": 5}, "states_at_the_fermi_level_per_eV_per_atom_of_its_element": {"Ba 5d": 0.59, "Bi 6s": 0.004, "Bi 6p": 0.07, "As 4s": 0.014, "As 4p": 0.067, "O 2p": 0.009}}, "ground_state": {"method": "r²SCAN+rVV10", "program": "our DFT code", "energy_above_hull_meV_per_atom": 51, "magnetic_order": "none"}, "notes_on_the_results": {"notes": ["Within 1.5 eV of the Fermi level the density of states, per eV and atom and averaged over about 0.1 eV, is highest (1.26) at +1.10 eV. Unaveraged, it is under 0.002, as in a gap or a very light band, from about −1.43 to −0.63 eV.", "The remaining notes are on the crystal's structure and ground state.", "The ground state's Fermi level lies about 0.7 eV above a gap of about 0.8 eV, with 1 electron between them for every 12 atoms."]}, "run_times": {"this_property": ["Our DFT code, r²SCAN+rVV10 single point with density of states, 2 runs (12 atoms, 7×7×7 k-mesh, 13×13×13 k-mesh for the density of states): 35 to 55 s each on 16 vCPUs (AMD EPYC).", "Of these, the runs added for the analysis of the shells (methods run: r²SCAN+rVV10) used 15 vCPU-minutes.", "Of these, the runs added for the analysis of the Fermi level (methods run: r²SCAN+rVV10) used 9.3 vCPU-minutes.", "A calculation may also rest on runs that weren't added for it."]}}